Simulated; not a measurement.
{"formula": "TlAgTeO3", "space_group": "Iba2", "property": "electric field gradients and quadrupole couplings", "method": {"name": "r²SCAN+rVV10", "program": "dft", "known_error": "In our tests on 74 crystals, 83 quadrupole couplings of various elements lay typically 10% from the measured ones, and within 25% four times in five, though small ones can be far off."}, "notes": ["The gradients are for atoms at rest. Vzz is the tensor's principal value of largest size. A coupling is the size of eQVzz/h, for the isotope's tabulated quadrupole moment Q (Stone, IAEA, INDC(NDS)-0833, 2021). A site's number counts its element's sites in the structure's order.", "Spin–orbit coupling is left out, which can move the gradients at and beside Tl and Te. In our tests it moved some heavy elements' by next to nothing, and Bi's in Bi₂Se₃ by over half.", "We haven't compared a gradient at Tl with measurement, so the known error doesn't cover it.", "The remaining notes are on the crystal's structure and ground state.", "r²SCAN+rVV10 puts Cu's and Ag's filled d levels too high, so such a compound's gap is typically 0.8 to 1.5 eV too narrow, and can close.", "With spin–orbit coupling a gap in r²SCAN+rVV10 is usually too narrow, so it needn't be nearer the real one than the gap without."], "caution": "Some of these results are doubtful; see the notes after them.", "structure": {"cell": {"a": 11.119, "b": 14.885, "c": 5.036}, "sites": [["Tl", "8c", 0.1172, 0.0915, 0], ["Ag", "8c", 0.1138, 0.2385, 0.4719], ["Te", "8c", 0.133, 0.3961, 0.9539], ["O", "8c", 0.1082, 0.2721, -0.0046], ["O", "8c", 0.1532, 0.3941, 0.5825], ["O", "8c", 0.2019, 0.0995, 0.536]], "relaxed_in": "r²SCAN+rVV10", "starting_structure": "a calculated one from the Materials Project"}, "values": {"sites": {"Tl": {"Vzz_1e21_V_per_m2": -11.2, "asymmetry": 0.98}, "Ag": {"Vzz_1e21_V_per_m2": -6.25, "asymmetry": 0.98}, "Te": {"Vzz_1e21_V_per_m2": -42.8, "asymmetry": 0.07}, "O1": {"Vzz_1e21_V_per_m2": 9.27, "asymmetry": 0.29, "Vzz_axis": "towards a neighbouring Te", "isotope": "17O", "quadrupole_coupling_size_MHz": 5.74, "highest_NQR_line_MHz": 1.69}, "O2": {"Vzz_1e21_V_per_m2": 9.97, "asymmetry": 0.27, "Vzz_axis": "towards a neighbouring Te", "isotope": "17O", "quadrupole_coupling_size_MHz": 6.17, "highest_NQR_line_MHz": 1.82}, "O3": {"Vzz_1e21_V_per_m2": 9.47, "asymmetry": 0.26, "Vzz_axis": "towards a neighbouring Te", "isotope": "17O", "quadrupole_coupling_size_MHz": 5.86, "highest_NQR_line_MHz": 1.73}}}, "ground_state": {"method": "r²SCAN+rVV10", "program": "dft", "energy_above_hull_meV_per_atom": 50, "magnetic_order": "none"}, "notes_on_the_results": {"notes": ["By Löwdin's projections, O1's p orbital along the axis of Vzz holds 1.47 electrons, and the two across it 1.78 each on average; O2's p orbital along the axis of Vzz holds 1.48 electrons, and the two across it 1.77 each on average; O3's p orbital along the axis of Vzz holds 1.48 electrons, and the two across it 1.75 each on average. These counts move charge from anions to cations, so they compare only between sites with like neighbours, and to about 0.03 electron. In our tests such counts followed large changes of a gradient, but not always those of about 10%.", "Where the asymmetry is near 1, Vzz's sign and axis say little.", "The remaining notes are on the crystal's structure and ground state.", "The ground state's band edges weren't searched for again with spin–orbit coupling, so its gap with that may be too wide."]}, "run_times": {"this_property": ["r²SCAN+rVV10 single point with electric field gradients (24 atoms, 96 k-points): 24 s on 16 vCPUs (AMD EPYC).", "r²SCAN+rVV10 single point (24 atoms, 96 k-points): 35 s on 16 vCPUs (AMD EPYC).", "Together these used 16 vCPU-minutes."]}}